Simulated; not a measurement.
{"formula": "UTe2Br2", "space_group": "C2/m", "property": "magnetic ordering temperature, exchange couplings and magnons", "method": {"name": "r²SCAN+rVV10 fit to collinear orders' energies, with a classical Monte Carlo", "program": "The DFT code and UppASD 6.0.2", "known_error": "Our tests had too few crystals with such spins to give its error."}, "notes": ["The couplings are from the energies of collinear orders, with the relaxed crystal held. 19 runs were made, in cells of up to 20 atoms. The k-meshes have 30 to 64 points.", "The Curie–Weiss temperature is much rougher than an ordering temperature, and can have the wrong sign where couplings compete.", "With the same couplings, quantum spins S would have mean-field and Curie–Weiss temperatures (S + 1)/S times as large as these classical ones.", "The remaining notes are on the crystal's structure and ground state.", "A partly filled 5f shell has several states in r²SCAN, and a calculation can end in one that is up to 0.1 eV per atom above the lowest, with another gap and another ranking of the magnetic orders.", "The ground state's moments on uranium are the spins alone, without the orbital moments that spin–orbit coupling brings. The real moments on uranium, and their order, may be quite different, or they may vanish.", "r²SCAN puts the filled 5f levels of uranium too high and the empty ones too low, so the real gap may be much wider than r²SCAN's, as it was by 1.5 to 2 eV in our tests of three dioxides.", "r²SCAN+rVV10 can choose the wrong magnetic order, or give one to a crystal that really has none."], "caution": "Some of these results are doubtful; see the notes after them.", "values": {"neel_temperature_K": null}, "structure": {"cell": {"a": 7.239, "b": 13.854, "c": 7.379, "beta": 113.2}, "sites": [["U", "4g", 0, 0.1501, 0], ["Te", "4i", 0.1371, 0, 0.3545], ["Te", "4i", 0.3589, 0, 0.1319], ["Br", "8j", 0.2159, 0.2135, 0.7521]], "relaxed_in": "r²SCAN+rVV10", "starting_structure": "a calculated one, made by putting other elements into a structure from the Materials Project or the Crystallography Open Database and relaxing it with the learned potential PET-OMat"}, "ground_state": {"method": "r²SCAN+rVV10", "program": "dft", "energy_above_hull_meV_per_atom": 22, "magnetic_order": "antiferromagnetic"}, "notes_on_the_results": {"notes": ["The fit is too poor for any of the figures below to be given as a value. Such a misfit comes from couplings of more than two spins, from orbitals that are filled differently in different orders, or from longer couplings than could be fitted.", "They are fitted to E = −Σ J e·e over pairs of unit vectors, so a positive J favours parallel spins. There are 7 couplings, out to 8.0 Å, which take in those of longer bonds. Of the couplings, 5 are too small to tell from none, and taken as none. The fit misses the energies by 2.7 meV per spin, where those energies span 18 meV per spin. The spins are U 2.0 μB, by the orders' net moments. Spin–orbit coupling is left out, and the functional describes the f moments of U badly, so what follows may be far from the truth.", "The chief couplings in meV, each with the first atom's number of such neighbours and how their spins lie: U–U −10.0 (1 at 4.16 Å, opposed), −3.6 (2 at 8.05 Å, opposed).", "All of one atom's couplings add up to: U +17.3 meV. In such a sum each counts as positive where it favours this order. In the model, parallel spins lie 17 meV per spin above this order, with the structure held.", "In the model this order is stable against every small turn, so no spiral, canting or other order lies lower.", "In a classical Monte Carlo (UppASD) it orders at 2.4 K, against 67 K in mean field. Its couplings of over a twentieth of the strongest join the spins only into chains. The Monte Carlo's figure then rests on what little holds the order together, and on the shape of the sample that was simulated, so it isn't given as a value. Whether and where the real crystal orders would also depend on quantum fluctuations and on the anisotropy, which is left out. The Curie–Weiss temperature is −67 K for these classical spins.", "Magnons, by UppASD's linear spin-wave theory without anisotropy: their band is 17 meV wide, and long waves travel at 14 km/s in the fastest direction. The long waves' speed in the slowest direction couldn't be settled."]}, "run_times": {"this_property": ["r²SCAN+rVV10 single point, 19 runs (spin-polarised): from 9 s to 69 s (both of those: 20 atoms, 32 k-points) on 16 vCPUs, summing to 8.6 min.", "UppASD, classical Heisenberg Monte Carlo temperature scan with the model's ground state and spin waves (4 spins and 6 couplings per cell, supercells of some thousands of spins): 15 s on 16 vCPUs (AMD EPYC).", "Together these used 2.3 vCPU-hours."]}}